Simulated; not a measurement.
{"material": "amorphous SiO₂/largely crystalline HfO₂ with an oxide layer of 50% In and 50% U", "family": "dipole layers between amorphous silica and largely crystalline hafnia", "design": {"dopant": "U", "codopant": "In", "share": 50}, "added_cations_1e14_per_cm2": {"In": 3.63, "U": 3.63}, "method": "Learned potentials made this structure. NEP89 quenched the two films, and PET-MAD relaxed them, and then, with every mass set to 25 u, melted the middle of the stack at 5000 K, held it at 3200 K for 4.5 ps, cooled it to 1400 K in 9 ps and then to 100 K, and relaxed it. r²SCAN at 500 eV (PAW, Γ point, dipole correction) then relaxed it for up to 12 steps, towards 0.12 eV/Å. Atoms tagged 0 stayed where the potentials put them, and those tagged 2 moved as one body. The undoped stacks' and crystalline oxides' values were calculated beforehand in the DFT code, with the same PAW files. A threshold shift is the vacuum step of a blank, which is the same stack with a layer of HfO₂, less this stack's.", "check_against_measurements": "This method missed its check: for six elements, differences between mean shifts were 0.32 V off, where 0.25 was allowed and predicting no change gives 0.44. That supports a large change's direction, and not its size. The other quantities are unchecked. No measured shift was compared for In. No measured shift was compared for U.", "limits": "There is no silicon channel, gate metal or fixed charge, and the layer was put at the interface by hand. The potentials have no explicit long-range electrostatics. PET-MAD's energies favour large dipoles more than r²SCAN's do, so it probably exaggerates differences between layers. The slab's free faces can set its gap. The melt's height is fixed by an assumed volume for each oxide, which the added thickness mostly repeats.", "note": "This is one small glass. Its step scatters from glass to glass by 0.6 to 1.2 V, depending on the layer, so only the mean of many is a prediction. A state's shares are as the DFT code divides it among the atoms, and another division would give other shares.", "zero_of_the_shifts": "The blank only adds HfO₂ to HfO₂, which should shift nothing, yet its vacuum step lies 0.26 ± 0.05 V from that of the stack with no layer, for an unknown cause. So the zero of these shifts is unsure by about that much, and those from the blank were mostly more negative than the measured ones. This layer's mean shift is negative from the blank and positive from the stack with no layer, so the calculation doesn't show which way it moves a threshold.", "threshold_shift_of_all_cells_V": {"mean": -0.14, "standard_error": 0.062, "cells": 125, "mean_from_the_stack_with_no_layer": 0.115}, "r2SCAN": {"vacuum_step_hafnia_less_silica_eV": -1.405, "slab_gap_eV": 1.716, "highest_filled_state_shares": {"Si": 0.0, "O": 0.95, "Hf": 0.05, "U": 0.0, "In": 0.0}, "lowest_empty_state_shares": {"Si": 0.0, "O": 0.12, "Hf": 0.0, "U": 0.87, "In": 0.0}, "threshold_shift_V": -0.436, "largest_force_left_eV_per_angstrom": 0.308, "dopants": {"In": {"effective_coordination_number": 4.9, "oxygen_bond_angstrom": 2.134, "share_of_its_oxygens_on_Si": 0.5, "share_of_its_oxygens_on_Hf": 0.19}, "U": {"effective_coordination_number": 4.62, "oxygen_bond_angstrom": 2.02, "share_of_its_oxygens_on_Si": 0.19, "share_of_its_oxygens_on_Hf": 0.48}}, "Si_O_Si_bridges": 44, "oxygens_on_one_Si": 9, "O_O_bonds": 0}, "structure_from_the_learned_potentials": {"cell_angstrom": [10.5, 10.5, 30.0], "elements": "Si O O O O Si Si O O O Si O Si O O Si Si O Si Si O O O O O O O Si O O Si O O O O O O O Si O Si Si O O Si O Si O O O O Si O O O O Si O O O Si O O Si O O Si O O Si Si Si O O O O Hf O O Hf Hf O O O O O Hf O O O O O Hf O O O Hf O O O O O O Hf O O Hf Hf Hf O O O O O Hf O O Hf Hf Hf O O Hf O O Hf O O O O Hf Hf O O Hf O Hf O Hf Hf O Hf Hf O U O O O O O In O O O In U In O U O O O O O O O In O U O", "tags": "11111010010010001101010101001101001111001001101010010010000111100101101111211121121112111212112221221111212212122111111222222121212211222212222211111111111111111111111111", "positions_angstrom": [[7.027, 4.71, 11.757], [7.26, 8.552, 12.479], [2.124, 8.5, 11.352], [3.045, 5.213, 15.201], [8.252, 5.007, 12.782], [1.683, 9.349, 6.02], [9.102, 6.926, 9.658], [3.358, 4.165, 8.616], [4.925, 0.256, 5.778], [8.001, 7.827, 10.349], [9.61, 0.079, 6.205], [5.833, 0.377, 8.245], [3.924, 1.906, 11.428], [0.012, 7.313, 8.897], [5.95, 8.423, 5.449], [5.747, 9.278, 8.515], [8.389, 2.761, 10.05], [0.376, 4.778, 12.5], [7.364, 8.308, 6.293], [6.632, 1.866, 12.157], [2.105, 6.207, 7.864], [6.383, 3.458, 12.585], [8.967, 1.576, 6.027], [8.331, 10.343, 16.45], [4.511, 8.769, 7.569], [5.732, 8.771, 10.029], [7.072, 8.589, 7.876], [4.584, 9.181, 5.975], [9.928, 3.282, 10.336], [0.429, 0.232, 15.433], [1.116, 0.447, 8.326], [3.655, 0.695, 12.5], [8.209, 4.13, 6.717], [3.106, 8.949, 5.297], [9.006, 9.672, 14.014], [2.859, 6.44, 12.827], [8.02, 1.726, 11.254], [0.696, 4.67, 16.963], [8.014, 2.541, 6.949], [8.266, 6.064, 8.617], [8.907, 8.669, 12.777], [0.682, 6.831, 7.492], [0.907, 7.991, 6.414], [9.945, 9.033, 11.556], [6.499, 7.791, 11.16], [1.533, 2.036, 8.31], [9.273, 0.286, 15.187], [8.243, 2.182, 8.521], [1.484, 4.895, 10.113], [2.145, 10.183, 7.332], [6.48, 2.259, 6.541], [0.949, 9.636, 11.287], [10.131, 0.107, 7.762], [10.202, 5.732, 6.836], [6.457, 0.764, 13.308], [7.892, 6.78, 6.124], [8.597, 5.654, 7.067], [3.987, 2.076, 7.35], [8.492, 9.428, 5.885], [9.653, 5.923, 10.798], [0.116, 4.637, 10.851], [3.482, 6.514, 10.17], [7.454, 4.07, 10.312], [5.31, 1.259, 6.982], [0.48, 10.253, 5.326], [3.295, 1.805, 9.945], [3.064, 2.584, 8.549], [1.081, 10.367, 9.851], [4.764, 8.045, 12.026], [2.675, 5.5, 9.184], [3.31, 7.389, 11.561], [9.617, 5.626, 13.277], [9.64, 6.008, 18.716], [9.382, 0.325, 18.972], [2.033, 9.371, 22.889], [6.79, 5.59, 18.367], [7.707, 9.918, 18.27], [6.405, 8.446, 17.539], [9.032, 9.371, 22.887], [3.582, 8.602, 18.473], [1.817, 6.299, 20.568], [3.784, 9.045, 24.702], [3.908, 0.242, 21.122], [8.64, 3.235, 19.828], [6.187, 0.656, 18.726], [2.029, 1.399, 22.687], [10.365, 4.096, 18.933], [0.264, 7.79, 20.848], [3.668, 5.458, 21.066], [5.532, 4.12, 22.888], [5.957, 3.372, 19.998], [9.033, 4.123, 22.891], [5.439, 5.76, 20.132], [7.368, 0.615, 21.017], [3.782, 1.352, 24.642], [0.282, 6.604, 24.652], [3.784, 10.484, 23.171], [8.469, 8.47, 19.639], [7.283, 6.603, 24.647], [2.034, 4.123, 22.886], [0.108, 5.24, 21.005], [5.959, 2.708, 17.086], [3.728, 1.897, 19.311], [5.524, 1.463, 20.494], [0.285, 3.793, 24.701], [1.35, 2.748, 14.359], [5.532, 7.899, 24.278], [0.282, 10.486, 23.172], [7.159, 3.628, 18.303], [7.281, 3.793, 24.703], [0.309, 0.113, 21.069], [0.282, 9.047, 24.701], [9.03, 1.399, 22.691], [2.885, 3.025, 17.112], [4.362, 1.576, 17.373], [4.088, 10.115, 17.371], [8.969, 1.801, 14.749], [9.234, 1.493, 20.595], [8.973, 6.74, 20.51], [9.032, 7.899, 24.278], [9.034, 6.65, 22.693], [3.784, 6.603, 24.65], [5.532, 2.648, 24.277], [5.53, 1.398, 22.691], [0.282, 1.353, 24.644], [2.176, 1.134, 20.415], [7.281, 9.044, 24.702], [1.847, 4.775, 19.194], [5.53, 6.646, 22.694], [4.853, 7.597, 19.629], [9.033, 2.648, 24.277], [2.032, 7.9, 24.281], [1.356, 7.177, 15.868], [7.288, 5.719, 21.03], [0.283, 5.238, 23.178], [5.534, 9.37, 22.885], [3.784, 5.237, 23.176], [7.283, 1.352, 24.648], [0.213, 9.167, 19.421], [7.283, 5.235, 23.176], [2.031, 6.65, 22.696], [2.033, 2.648, 24.273], [7.284, 10.486, 23.174], [3.782, 3.794, 24.701], [2.789, 4.972, 17.295], [9.941, 5.21, 14.801], [5.369, 8.02, 14.852], [3.402, 3.277, 12.081], [2.025, 10.064, 19.172], [1.919, 7.507, 18.953], [2.408, 4.365, 13.422], [4.392, 5.1, 18.37], [6.32, 6.138, 11.417], [5.797, 5.327, 15.689], [5.181, 9.665, 13.435], [2.139, 0.719, 14.198], [10.109, 3.242, 15.57], [0.629, 2.432, 19.953], [10.108, 6.867, 16.453], [9.039, 3.457, 17.399], [10.166, 8.542, 17.555], [3.762, 7.251, 16.941], [1.056, 0.201, 12.532], [5.479, 1.712, 11.031], [8.246, 6.84, 16.224], [9.547, 7.244, 13.345], [3.301, 7.345, 14.762], [3.033, 9.323, 14.195], [6.019, 6.852, 16.597], [3.564, 1.281, 15.365]]}, "structure_after_r2SCAN": {"cell_angstrom": [10.5, 10.5, 30.0], "elements": "Si O O O O Si Si O O O Si O Si O O Si Si O Si Si O O O O O O O Si O O Si O O O O O O O Si O Si Si O O Si O Si O O O O Si O O O O Si O O O Si O O Si O O Si O O Si Si Si O O O O Hf O O Hf Hf O O O O O Hf O O O O O Hf O O O Hf O O O O O O Hf O O Hf Hf Hf O O O O O Hf O O Hf Hf Hf O O Hf O O Hf O O O O Hf Hf O O Hf O Hf O Hf Hf O Hf Hf O U O O O O O In O O O In U In O U O O O O O O O In O U O", "tags": "11111010010010001101010101001101001111001001101010010010000111100101101111211121121112111212112221221111212212122111111222222121212211222212222211111111111111111111111111", "positions_angstrom": [[7.11, 4.706, 11.787], [7.348, 8.592, 12.449], [2.25, 8.52, 11.283], [3.503, 5.2, 15.102], [8.338, 4.962, 12.822], [1.683, 9.349, 6.02], [9.119, 6.908, 9.655], [3.358, 4.165, 8.616], [4.925, 0.256, 5.778], [8.049, 7.842, 10.346], [9.61, 0.079, 6.205], [5.833, 0.377, 8.245], [4.021, 2.112, 11.364], [0.012, 7.313, 8.897], [5.95, 8.423, 5.449], [5.747, 9.278, 8.515], [8.432, 2.754, 10.044], [0.439, 4.781, 12.509], [7.364, 8.308, 6.293], [6.702, 1.884, 12.145], [2.105, 6.207, 7.864], [6.452, 3.455, 12.609], [8.967, 1.576, 6.027], [8.614, 10.265, 16.4], [4.511, 8.769, 7.569], [5.767, 8.769, 10.028], [7.072, 8.589, 7.876], [4.584, 9.181, 5.975], [9.973, 3.274, 10.333], [0.646, 0.223, 15.364], [1.116, 0.447, 8.326], [3.654, 1.036, 12.537], [8.209, 4.13, 6.717], [3.106, 8.949, 5.297], [9.153, 9.7, 13.927], [2.929, 6.478, 12.786], [8.081, 1.713, 11.248], [1.089, 4.666, 16.875], [8.014, 2.541, 6.949], [8.266, 6.064, 8.617], [9.013, 8.663, 12.724], [0.682, 6.831, 7.492], [0.907, 7.991, 6.414], [10.054, 9.007, 11.509], [6.552, 7.788, 11.146], [1.533, 2.036, 8.31], [9.492, 0.26, 15.115], [8.243, 2.182, 8.521], [1.494, 4.924, 10.122], [2.145, 10.183, 7.332], [6.48, 2.259, 6.541], [1.05, 9.623, 11.264], [10.131, 0.107, 7.762], [10.202, 5.732, 6.836], [6.528, 0.805, 13.316], [7.892, 6.78, 6.124], [8.597, 5.654, 7.067], [3.987, 2.076, 7.35], [8.492, 9.428, 5.885], [9.658, 5.899, 10.792], [0.14, 4.634, 10.869], [3.541, 6.505, 10.135], [7.509, 4.064, 10.336], [5.31, 1.259, 6.982], [0.48, 10.253, 5.326], [3.326, 1.83, 9.945], [3.064, 2.584, 8.549], [1.124, 10.383, 9.849], [4.871, 8.01, 12.018], [2.675, 5.5, 9.184], [3.406, 7.394, 11.511], [9.691, 5.621, 13.299], [10.026, 5.965, 18.581], [9.689, 0.322, 18.849], [2.463, 9.373, 22.764], [7.235, 5.605, 18.262], [7.992, 9.882, 18.206], [6.629, 8.432, 17.525], [9.461, 9.373, 22.763], [4.015, 8.577, 18.337], [2.277, 6.225, 20.426], [4.213, 9.046, 24.577], [4.328, 0.226, 20.998], [9.049, 3.247, 19.753], [6.532, 0.66, 18.614], [2.458, 1.4, 22.563], [10.793, 4.018, 18.853], [0.744, 7.744, 20.603], [4.111, 5.412, 20.95], [5.962, 4.121, 22.763], [6.362, 3.357, 19.875], [9.463, 4.124, 22.766], [5.865, 5.816, 20.048], [7.766, 0.589, 20.878], [4.212, 1.354, 24.517], [0.711, 6.606, 24.528], [4.214, 10.485, 23.046], [8.897, 8.429, 19.496], [7.712, 6.604, 24.522], [2.463, 4.124, 22.762], [0.518, 5.216, 20.86], [6.351, 2.715, 16.983], [4.089, 1.863, 19.181], [5.916, 1.464, 20.383], [0.715, 3.795, 24.576], [1.6, 2.771, 14.29], [5.962, 7.9, 24.153], [0.711, 10.487, 23.048], [7.547, 3.625, 18.204], [7.711, 3.795, 24.578], [0.69, 0.109, 20.944], [0.711, 9.048, 24.576], [9.46, 1.401, 22.566], [3.369, 3.147, 17.0], [4.733, 1.606, 17.236], [4.43, 10.145, 17.277], [9.158, 1.78, 14.72], [9.61, 1.489, 20.485], [9.421, 6.71, 20.413], [9.461, 7.901, 24.154], [9.463, 6.652, 22.569], [4.213, 6.604, 24.525], [5.961, 2.649, 24.152], [5.96, 1.4, 22.567], [0.712, 1.354, 24.519], [2.593, 1.048, 20.291], [7.71, 9.046, 24.577], [2.278, 4.646, 19.127], [5.96, 6.648, 22.569], [5.234, 7.638, 19.607], [9.462, 2.649, 24.152], [2.461, 7.902, 24.157], [1.654, 7.111, 15.63], [7.726, 5.72, 20.906], [0.712, 5.239, 23.054], [5.963, 9.371, 22.761], [4.213, 5.238, 23.052], [7.713, 1.353, 24.524], [0.505, 9.23, 19.312], [7.712, 5.236, 23.051], [2.461, 6.652, 22.572], [2.462, 2.649, 24.149], [7.713, 10.487, 23.05], [4.212, 3.795, 24.577], [3.182, 5.07, 17.236], [10.041, 5.222, 14.83], [5.755, 7.927, 14.763], [3.625, 3.578, 11.862], [2.429, 9.895, 19.124], [2.519, 7.172, 18.683], [2.619, 4.405, 13.376], [4.837, 5.181, 18.249], [6.421, 6.139, 11.449], [6.508, 5.324, 15.526], [5.51, 9.579, 13.468], [2.361, 0.701, 14.158], [10.365, 3.218, 15.452], [1.025, 2.335, 19.771], [10.515, 6.764, 16.528], [9.443, 3.411, 17.326], [10.81, 8.522, 17.446], [4.199, 7.264, 16.779], [1.209, 0.128, 12.549], [5.551, 1.742, 11.012], [8.674, 7.209, 16.206], [9.6, 7.23, 13.292], [3.636, 7.322, 14.662], [3.413, 9.336, 14.143], [6.479, 6.83, 16.481], [3.79, 1.285, 15.318]]}, "run_times": ["melt and quench of 2 cells with the learned potential PET-MAD, 64 runs (170 atoms): 2,720 to 5,560 s each on 4 vCPUs (AMD EPYC, Intel Xeon).", "r²SCAN relaxation, 128 runs (170 atoms): 458 to 3,159 s each on 16 vCPUs (AMD EPYC, Intel Xeon).", "HSE06 single point, 4 runs (170 atoms): 828 to 1,350 s each on 16 vCPUs (AMD EPYC, Intel Xeon)."]}